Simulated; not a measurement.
{"formula": "Ag2PO3F", "space_group": "C2/c", "property": "point defect", "of": {"defect": "Fe on Ag's site", "site": ["Ag", "4e", 0, 0.0336, 0.25]}, "method": {"name": "r²SCAN supercell at one k-point, searched from several starting structures in PBEsol, relaxed in VASP, given its energies by single points in our DFT code, corrected for its size, and set against HSE06's band edges", "program": "VASP 6.6.1 for the supercells' structures, with our DFT code for their energies, our DFT code for the band edges and the permittivity, and pydefect 0.10.1 for the correction", "known_error": "Twenty-nine levels of Ti to Cu, nearly all in tetrahedral semiconductors, were 0.2 eV from measured ones on average, but both in gaps of over 3.5 eV were 0.8 too high; formation energies were 0.5 eV off for Schottky and Frenkel pairs, nearly all in halides, and a like calculation of neutral oxygen vacancies was 0.8 eV off. All those tests but the oxygen vacancies' had VASP's energies for the supercells, and not our DFT code's. The cells weren't relaxed again in our DFT code, which would usually change the energies only slightly."}, "notes": ["F₂ and O₂ are taken as no richer than at 1000 K and 1 bar, and all else is at 0 K.", "The remaining notes are on the crystal's structure and ground state.", "r²SCAN puts Cu's and Ag's filled d levels too high, so such a compound's gap is typically 0.8 to 1.5 eV too narrow, and can close."], "caution": "Some of these results are doubtful; see the notes after them.", "values": {"host_band_gap_eV": 2.67, "stable_charges": [1, 0], "further_charges_may_be_stable": true, "transition_levels": [{"charges": "+1/0", "above_valence_band_eV": null, "below_conduction_band_eV": null}], "formation_energy_with_fermi_level_at_valence_band_top_eV": {"+1": 0.63, "0": null}, "formation_energy_with_fermi_level_in_mid_gap_eV": 1.97, "growth_for_these_energies": {"favours_the_defect": "most", "chemical_potentials_from_elements_at_0_K_eV": {"Fe": -3.18, "Ag": 0.0}, "in_equilibrium_with": ["elemental Ag", "solid Ag₃PO₄ (structure by analogy)", "solid AgPO₂F₂ from the Materials Project", "solid Ag₂F from the Materials Project", "solid AgFeP₂O₇ from the Materials Project"]}, "unpaired_electrons": {"+1": 4}}, "structure": {"cell": {"a": 9.35, "b": 5.446, "c": 14.825, "beta": 84.83}, "sites": [["Ag", "4a", 0, 0, 0], ["Ag", "4e", 0, 0.0336, 0.25], ["Ag", "8f", 0.1255, 0.4466, 0.6768], ["P", "8f", 0.1947, 0.4506, 0.883], ["O", "8f", 0.0802, 0.2547, 0.8751], ["O", "8f", 0.1539, 0.1491, 0.1146], ["O", "8f", 0.1839, 0.3364, 0.3176], ["F", "8f", 0.1571, 0.4339, 0.4805]], "relaxed_in": "r²SCAN", "starting_structure": "a measured one from the Crystallography Open Database"}, "ground_state": {"method": "r²SCAN", "program": "our DFT code", "energy_above_hull_meV_per_atom": 4, "magnetic_order": "none"}, "notes_on_the_results": {"notes": ["Charges from +3 to −1 were calculated, in a supercell of 112 atoms whose images lie 10.8 Å apart. There, at one mean-value k-point, away from Γ, VASP relaxed 30 defect structures with PBEsol, and then, with r²SCAN, the best at each charge that the defect held. A relaxation stops, often at its first step in the second functional, once it is predicted to gain under 4 meV more in the first or 8 meV in the second, and that gain is counted. One that runs out of steps may have up to 50 meV left. The size correction (after Kumagai and Oba) uses a static permittivity of 7.5 to 9.1 by axis. Of three sites it is on the one that is lowest at a charge of +1, by 0.41 and 0.47 eV in PBEsol. Its other charges were started only there, and on another site its levels may differ.", "Aligned by the mean electrostatic potential, HSE06's valence-band top lies 0.93 eV below r²SCAN's, and its conduction-band bottom 0.41 eV above r²SCAN's, whose gap is 1.33 eV with the supercell's settings. Unless it is said below, a deep level stays put while those edges move, so its depth changes by that edge's shift.", "The formation energies and levels are from single points in our DFT code with r²SCAN, at the same k-point, on the structures that VASP relaxed: the perfect cell's and the defect's at charges of +1, 0 and −1. The elements' energies are our DFT code's too, as the chemical potentials are. The structures, the spins, the orbitals that decide which states count and the band masses are VASP's. So are r²SCAN's own gap and band edges above. Any other structure's energy is VASP's, plus the two codes' difference at the nearest of those charges.", "The level (+1/0) isn't given: a further electron may well be held like the one before it, but this method can't show how deeply. It isn't known whether the defect can turn negative.", "At a charge of +1, with four unpaired electrons and 93% of the atoms' spin on one Fe, it has 4 O at 1.96 to 2.05 Å, where Ag had 6 O at 2.44 to 2.64 Å (of which 2 O are now 3.27 Å away), and lies 0.9 Å off the site.", "These energies put the crystal 4 meV per atom above its competing phases of other formulas, which is within the functional's error, so it is taken as level with them, which narrows the chemical potentials' range or fixes them.", "At a charge of −1 at least one starting structure didn't settle, or rearranged the whole cell, and is left out. Where Fe has a partly filled d or f shell, its levels are less sure, since r²SCAN misplaces such a shell.", "These further numbers aren't settled. By r²SCAN's own states, at +3, +2, +1, 0 and −1, (+1/0) lies 0.27 eV inside the conduction band. A carrier in a wide orbital is counted from its band edge there, and moves with it from r²SCAN to HSE06. The energy of so spread an electron depends on the cell. At its one k-point, the perfect crystal's lowest empty level lies 0.43 eV above the conduction-band bottom.", "These numbers aren't settled, and are only for information. With the Fermi level at the valence-band top, the formation energy came out at 3.21 eV or less at a charge of 0. A bound isn't a run's energy, but that of the next charge with a weakly bound carrier added.", "With the Fermi level at the valence-band top, the formation energy is 7.99 eV at a charge of −1. By these runs that charge is never stable, and in a larger cell the defect may not keep it.", "Only the nearest neighbours are listed, so longer bonds may be left out. HSE06 often makes so wide a gap too narrow, by a few tenths of an eV or, in the widest, by over 2 eV, so levels may lie further from one edge or both than is given, and one just inside the true gap may be missed. The edges' error also passes into the formation energies of charged states, and of those with a shallow or localised carrier."]}, "run_times": {"this_property": ["Our DFT code, r²SCAN single point (28 atoms, 24 k-points): 15 s on 4 vCPUs (AMD EPYC).", "Our DFT code, HSE06 single point with band energies (28 atoms, 42 k-points, bands at 2 k-points): 7.6 min on 16 vCPUs (AMD EPYC).", "Our DFT code, r²SCAN single point with band energies (28 atoms, 54 k-points, bands at 4 k-points): 11 s on 16 vCPUs (AMD EPYC).", "Our DFT code, r²SCAN DFPT Γ-point phonons, permittivity and Born charges with their ground state (28 atoms, 72 k-points, further k-points of its own for the field's response): 6.0 min on 16 vCPUs (AMD EPYC).", "pydefect, finite-size charge corrections, 30 runs: 2 to 3 s each on 4 vCPUs, summing to 72 s.", "Our DFT code, r²SCAN single point, 4 runs (112 atoms, 1 k-point): from 1.9 min to 6.4 min (spin-polarised) on 4 vCPUs (Intel Xeon), summing to 17 min.", "Its runs, timed or not, include those on the perfect crystal, and any on an element, but not those behind its hull of competing phases."]}}